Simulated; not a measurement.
{"formula": "K2AgAs", "space_group": "Cmcm", "property": "large polarons", "method": {"name": "r²SCAN+rVV10, by Fröhlich's model and Feynman's solution of it, from the band masses, the Born charges and the vibrations at Γ, with the response to a field in r²SCAN", "program": "dft", "known_error": "In our tests on six simple semiconductors and halides, the electrons' coupling lay within 20% of the value that follows from measurements in five (listed by Devreese, arXiv:cond-mat/0004497) and was half of it in CuCl (whose measured phonon we took from memory), and holes, edges of d or f bands and compounds of Pb, Bi or Po weren't tested."}, "notes": ["Spin–orbit coupling is left out. Where an edge is made of the levels of As, other than s levels, it can change that carrier's mass severalfold, and the other values change with the mass.", "Masses are in electron masses, at the polar phonons' energy from each band edge, and α is the Fröhlich coupling. The model leaves out short-range forces, which can trap a carrier whatever its α.", "Here k is in the reciprocal vectors of the cell that is given.", "The remaining notes are on the crystal's structure and ground state.", "The gap in r²SCAN+rVV10 is typically 20 to 30% too narrow, by our tests."], "caution": "Some of these results are doubtful; see the notes after them.", "structure": {"cell": {"a": 9.894, "b": 7.873, "c": 5.949}, "sites": [["K", "8g", 0.1713, 0.3577, 0.25], ["Ag", "4a", 0, 0, 0], ["As", "4c", 0, 0.7391, 0.25]], "relaxed_in": "r²SCAN+rVV10", "starting_structure": "a measured one from the Crystallography Open Database"}, "values": {"electron_frohlich_coupling": 1.32, "electron_polaron_binding_meV": 24, "electron_polaron_mass_m_e": 0.59, "hole_frohlich_coupling": 2.49, "hole_polaron_binding_meV": 46, "hole_polaron_mass_m_e": 3.3, "mean_longitudinal_polar_phonon_meV": 18}, "ground_state": {"method": "r²SCAN+rVV10", "program": "dft", "energy_above_hull_meV_per_atom": 0, "magnetic_order": "none"}, "notes_on_the_results": {"notes": ["ε∞ is 6.26 and ε₀ is 10.3, and 1/ε∞ − 1/ε₀, as a mean over directions, is 0.0630. The longitudinal polar modes that screen most lie between 12 and 29 meV.", "Electrons, at Γ: the conductivity mass is 0.43, and α uses ⟨√m⟩² = 0.53. Summed over the polar modes, α is 1.32, and with a mean phonon of 18 meV the length √(ħ/2mω) is 19.9 Å. The polaron is bound by 24.2 meV, and its mass is 0.59. With the band's anisotropy, the coupling is taken to add to the polaron's mass as α = 1.62 would in a round band. By direction and band, the masses run from about 0.20 to 1.6 or more, so one mass stands for them only roughly.", "Holes, at the zone-boundary point k = (1, 0, 0): the conductivity mass is 2.0, and α uses ⟨√m⟩² = 2.0. Summed over the polar modes, α is 2.49, and with a mean phonon of 18 meV the length √(ħ/2mω) is 10.2 Å. The polaron is bound by 46.2 meV, and its mass is 3.3.", "With so narrow a calculated gap, ε∞ and a light band's mass can be far off, and the polarons' values with them.", "The remaining notes are on the crystal's structure and ground state.", "The crystal's relaxation began in space group C222_1 with 8 atoms in the primitive cell, and ended within 0.03 Å of the higher symmetry of space group Cmcm."]}, "run_times": {"this_property": ["r²SCAN+rVV10 finite-difference Γ-point phonons with their ground state (8 atoms, 72 k-points): 39 s on 16 vCPUs (AMD EPYC).", "r²SCAN DFPT permittivity and Born charges with their ground state (8 atoms, 72 k-points, 480-point k-mesh for the density and further k-points of its own for the field's response): 56 s on 16 vCPUs (AMD EPYC).", "r²SCAN+rVV10 single point with band energies, 2 runs (8 atoms, 36 k-points, bands at 56 k-points): 13 to 14 s each on 4 vCPUs (AMD EPYC).", "Together these used 27 vCPU-minutes."]}}